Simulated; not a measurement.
{"formula": "Mg2AgGe2", "space_group": "P4/mbm", "property": "orbital make-up of the electronic states", "method": {"name": "r²SCAN, with Löwdin's projections of the states", "program": "our DFT code", "known_error": "In our tests on 61 crystals, our DFT code and VASP agreed within 0.05 eV on a centre and 1 point on a share nine times in ten, but another choice of orbitals often changes a share by 10 to 60% of itself, and typically moves a centre by 0.1 eV, or by 0.3 for an early metal's d and 0.7 for a metal's p."}, "notes": ["Our DFT code projects the states on free atoms' orbitals, made orthogonal by Löwdin's method, and our own script averages over energy, so counts and shares are approximate.", "A shell's centre is the mean energy of the middle 80% of its filled states, over all its element's atoms, and its marks are the means around their 10% and 90% points. Its count includes its share of the bonds, so a formally empty shell has one too.", "Energies are from the Fermi level, and states are counted down to −12 eV, or −17 for Ge 4s and Ge 4p. A shell may have gaps between its marks, so its centre is a mean and needn't be a level. Weight in a distant band can pull a mark far out, and the centre too.", "Densities of states are of both spins, and are converged to about 5%, except beside narrow peaks and in dips. Those at the Fermi level are averaged over about 0.1 eV, so beside a steep edge they take in its tail."], "caution": "Some of these results are doubtful; see the notes after them.", "values": {"filled_shells": {"Ag 4d": {"electrons_per_atom": 9.8, "centre_eV": -5.35, "lower_mark_eV": -6.0, "upper_mark_eV": -4.3}, "Ge 4s": {"electrons_per_atom": 1.7, "centre_eV": -8.77, "lower_mark_eV": -11.2, "upper_mark_eV": -2.9}, "Ge 4p": {"electrons_per_atom": 3.7, "centre_eV": -3.28, "lower_mark_eV": -6.8, "upper_mark_eV": -0.8}}, "states_at_the_fermi_level_per_eV_per_atom": 0.29, "mean_states_per_eV_per_atom_in_ranges_from_the_fermi_level": {"−1.5 to 0 eV": 0.3, "−0.3 to 0 eV": 0.29, "0 to 0.3 eV": 0.28, "0 to 1.5 eV": 0.29}, "shares_at_the_fermi_level_percent": {"Ge 4p": 49, "Ag 4d": 5, "Ge 4s": 5, "the rest": 40}, "states_at_the_fermi_level_per_eV_per_atom_of_its_element": {"Ag 4d": 0.074, "Ge 4s": 0.037, "Ge 4p": 0.35}}, "structure": {"cell": {"a": 6.913, "c": 4.001}, "sites": [["Mg", "4g", 0.175, 0.675, 0], ["Ag", "2b", 0, 0, 0.5], ["Ge", "4h", 0.3726, 0.8726, 0.5]], "relaxed_in": "r²SCAN", "starting_structure": "a calculated one from the Alexandria database"}, "ground_state": {"method": "r²SCAN", "program": "our DFT code", "energy_above_hull_meV_per_atom": 130, "magnetic_order": "none"}, "notes_on_the_results": {"notes": ["Within 1.5 eV of the Fermi level the density of states, per eV and atom and averaged over about 0.1 eV, is highest (0.36) at +1.25 eV. Within 1.5 eV of the Fermi level it is lowest (0.26) at +0.45 eV.", "The rest of the states lies in shells that aren't named, such as most elements' outer s, or in no orbital, as between the atoms. At the Fermi level it is so large that the named shells are a poor description. Most metals' empty p shells aren't projected on, so their neighbours' counts and shares take in part of that weight."]}, "run_times": {"this_property": ["Our DFT code, r²SCAN single point with density of states (10 atoms, 225 k-points, 1,600-point k-mesh for the density of states): 13 s on 16 vCPUs (AMD EPYC)."]}}